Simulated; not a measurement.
{"formula": "MgPd6Ga", "space_group": "Cmmm", "property": "orbital make-up of the electronic states", "method": {"name": "r²SCAN, with Löwdin's projections of the states", "program": "our DFT code", "known_error": "In our tests on 61 crystals, our DFT code and VASP agreed within 0.05 eV on a centre and 1 point on a share nine times in ten, but another choice of orbitals often changes a share by 10 to 60% of itself, and typically moves a centre by 0.1 eV, or by 0.3 for an early metal's d and 0.7 for a metal's p."}, "notes": ["Our DFT code projects the states on free atoms' orbitals, made orthogonal by Löwdin's method, and our own script averages over energy, so counts and shares are approximate.", "A shell's centre is the mean energy of the middle 80% of its filled states, over all its element's atoms, and its marks are the means around their 10% and 90% points. Its count includes its share of the bonds, so a formally empty shell has one too.", "Energies are from the Fermi level, and states are counted down to −12 eV, or −17 for Ga 4s and Ga 4p. A shell may have gaps between its marks, so its centre is a mean and needn't be a level. Weight in a distant band can pull a mark far out, and the centre too.", "Densities of states are of both spins, and are converged to about 5%, except beside narrow peaks and in dips. Those at the Fermi level are averaged over about 0.1 eV, so beside a steep edge they take in its tail.", "The rest of the states lies in shells that aren't named, such as most elements' outer s, or in no orbital, as between the atoms. Most metals' empty p shells aren't projected on, so their neighbours' counts and shares take in part of that weight."], "values": {"filled_shells": {"Pd 4d": {"electrons_per_atom": 9.4, "centre_eV": -2.57, "lower_mark_eV": -4.4, "upper_mark_eV": -0.7}, "Ga 4s": {"electrons_per_atom": 1.2, "centre_eV": -6.68, "lower_mark_eV": -8.2, "upper_mark_eV": -0.8}, "Ga 4p": {"electrons_per_atom": 2.1, "centre_eV": -3.71, "lower_mark_eV": -5.4, "upper_mark_eV": -1.0}}, "states_at_the_fermi_level_per_eV_per_atom": 0.56, "mean_states_per_eV_per_atom_in_ranges_from_the_fermi_level": {"−1.5 to 0 eV": 1.33, "−0.3 to 0 eV": 0.98, "0 to 0.3 eV": 0.38, "0 to 1.5 eV": 0.28}, "shares_at_the_fermi_level_percent": {"Pd 4d": 75, "Ga 4p": 5, "Ga 4s": 4, "the rest": 17}, "states_at_the_fermi_level_per_eV_per_atom_of_its_element": {"Pd 4d": 0.56, "Ga 4s": 0.17, "Ga 4p": 0.21}}, "structure": {"cell": {"a": 7.229, "b": 8.106, "c": 4.086}, "sites": [["Mg", "2a", 0, 0, 0], ["Pd", "4e", 0.25, 0.25, 0], ["Pd", "4h", 0.2927, 0, 0.5], ["Pd", "4j", 0, 0.218, 0.5], ["Ga", "2b", 0.5, 0, 0]], "relaxed_in": "r²SCAN", "starting_structure": "a calculated one from the Alexandria database"}, "ground_state": {"method": "r²SCAN", "program": "our DFT code", "energy_above_hull_meV_per_atom": 29, "magnetic_order": "none"}, "notes_on_the_results": {"notes": ["Within 1.5 eV of the Fermi level the density of states, per eV and atom and averaged over about 0.1 eV, is highest (2.10) at the lower end of that range. Within 1.5 eV of the Fermi level it is lowest (0.18) at +1.05 eV."]}, "run_times": {"this_property": ["Our DFT code, r²SCAN single point with density of states (8 atoms, 441 k-points, 2,304-point k-mesh for the density of states): 23 s on 16 vCPUs (AMD EPYC)."]}}